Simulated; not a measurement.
{"material": "amorphous SiO₂/largely crystalline HfO₂ with an oxide layer of 75% Y and 25% Ge", "family": "dipole layers between amorphous silica and largely crystalline hafnia", "design": {"dopant": "Y", "codopant": "Ge", "share": 25}, "added_cations_1e14_per_cm2": {"Ge": 1.81, "Y": 5.44}, "method": "Learned potentials made this structure. NEP89 quenched the two films, and PET-MAD relaxed them, and then, with every mass set to 25 u, melted the middle of the stack at 5000 K, held it at 3200 K for 4.5 ps, cooled it to 1400 K in 9 ps and then to 100 K, and relaxed it. r²SCAN at 500 eV (PAW, Γ point, dipole correction) then relaxed it for up to 12 steps, towards 0.12 eV/Å. Atoms tagged 0 stayed where the potentials put them, and those tagged 2 moved as one body. The undoped stacks' and crystalline oxides' values were calculated beforehand in the DFT code, with the same PAW files. A threshold shift is the vacuum step of a blank, which is the same stack with a layer of HfO₂, less this stack's.", "check_against_measurements": "This method missed its check: for six elements, differences between mean shifts were 0.32 V off, where 0.25 was allowed and predicting no change gives 0.44. That supports a large change's direction, and not its size. The other quantities are unchecked. No measured shift was compared for Ge. Measured with Y alone, in other stacks: −0.14 V for 0.1 nm of its oxide, and −0.22 V for 0.7 nm (Zheng et al., IEEE Transactions on Electron Devices, 2022).", "limits": "There is no silicon channel, gate metal or fixed charge, and the layer was put at the interface by hand. The potentials have no explicit long-range electrostatics. PET-MAD's energies favour large dipoles more than r²SCAN's do, so it probably exaggerates differences between layers. The slab's free faces can set its gap. The melt's height is fixed by an assumed volume for each oxide, which the added thickness mostly repeats.", "note": "This is one small glass. Its step scatters from glass to glass by 0.6 to 1.2 V, depending on the layer, so only the mean of many is a prediction. A state's shares are as the DFT code divides it among the atoms, and another division would give other shares.", "zero_of_the_shifts": "The blank only adds HfO₂ to HfO₂, which should shift nothing, yet its vacuum step lies 0.26 ± 0.05 V from that of the stack with no layer, for an unknown cause. So the zero of these shifts is unsure by about that much, and those from the blank were mostly more negative than the measured ones.", "threshold_shift_of_all_cells_V": {"mean": -0.322, "standard_error": 0.075, "cells": 128, "mean_from_the_stack_with_no_layer": -0.057}, "r2SCAN": {"vacuum_step_hafnia_less_silica_eV": -0.319, "slab_gap_eV": 3.927, "highest_filled_state_shares": {"O": 0.96, "Si": 0.0, "Hf": 0.04, "Y": 0.0, "Ge": 0.0}, "lowest_empty_state_shares": {"O": 0.56, "Si": 0.02, "Hf": 0.21, "Y": 0.09, "Ge": 0.12}, "threshold_shift_V": -1.325, "largest_force_left_eV_per_angstrom": 0.404, "dopants": {"Ge": {"effective_coordination_number": 4.39, "oxygen_bond_angstrom": 1.812, "share_of_its_oxygens_on_Si": 0.33, "share_of_its_oxygens_on_Hf": 0.67}, "Y": {"effective_coordination_number": 5.11, "oxygen_bond_angstrom": 2.271, "share_of_its_oxygens_on_Si": 0.38, "share_of_its_oxygens_on_Hf": 0.67}}, "Si_O_Si_bridges": 42, "oxygens_on_one_Si": 12, "O_O_bonds": 0}, "structure_from_the_learned_potentials": {"cell_angstrom": [10.5, 10.5, 29.0], "elements": "O O O O O O Si Si Si O O O Si O Si Si Si Si O O O O O Si O O O Si O O Si O O O Si O O O Si O O Si O O O O O Si Si O Si O O O O O Si O O Si O Si O Si Si Si O O Si O O O O Hf Hf O Hf Hf O O Hf O O O Hf O O O O O O O Hf O Hf O O O O O Hf Hf O O O Hf Hf Hf O Hf O Hf O O O Hf O Hf O O O O O Hf O O O O O Hf O O Hf O Hf O O O Hf O O Hf Hf O O O O O Y O Y O O O Ge Y Y O Y Y O O O O Ge", "tags": "110011000000110100011000011101011011011011000001000010111000010101010111122221121222212121222121212221222112111121121212212111122212111111112212111111111111111111111", "positions_angstrom": [[8.68, 6.623, 12.497], [3.811, 7.936, 10.204], [2.245, 6.961, 5.815], [9.739, 0.756, 5.028], [0.528, 1.168, 10.84], [6.813, 10.145, 10.095], [4.377, 3.445, 6.596], [8.325, 4.834, 6.377], [2.793, 5.748, 6.743], [3.972, 4.904, 5.964], [1.731, 2.239, 8.666], [9.006, 8.667, 5.356], [7.842, 3.361, 15.274], [1.33, 3.648, 14.642], [6.05, 4.673, 8.604], [7.806, 0.439, 11.095], [5.438, 9.182, 6.433], [8.047, 7.608, 6.153], [8.058, 1.578, 6.799], [2.997, 5.502, 10.421], [3.02, 9.56, 12.326], [2.16, 9.079, 7.566], [0.265, 2.458, 6.605], [9.608, 6.411, 8.388], [4.755, 3.789, 8.157], [7.17, 3.994, 9.57], [2.93, 5.638, 15.336], [0.178, 10.105, 11.047], [3.973, 8.956, 5.757], [8.966, 4.23, 11.543], [6.451, 1.424, 6.677], [7.91, 1.978, 10.88], [0.669, 5.784, 11.83], [10.213, 9.863, 7.235], [9.572, 5.733, 11.527], [9.8, 3.02, 9.423], [1.187, 9.284, 5.158], [5.471, 5.961, 9.417], [2.002, 4.897, 11.522], [9.506, 5.06, 7.489], [9.344, 6.225, 9.962], [2.798, 4.296, 14.405], [5.422, 9.258, 8.076], [1.712, 4.614, 7.215], [3.032, 2.526, 6.483], [6.487, 8.022, 6.026], [5.645, 2.652, 5.965], [3.91, 6.49, 9.549], [9.346, 2.083, 5.939], [3.34, 6.514, 8.056], [2.411, 8.58, 6.03], [6.914, 4.845, 7.224], [7.388, 0.078, 12.606], [8.411, 7.38, 7.762], [0.763, 9.343, 9.745], [9.047, 9.931, 10.808], [0.761, 2.476, 9.954], [0.404, 7.352, 8.159], [8.251, 6.157, 5.44], [1.647, 2.975, 7.237], [6.047, 0.08, 5.873], [4.093, 9.162, 11.229], [5.942, 1.275, 8.21], [8.461, 3.362, 10.293], [10.173, 9.781, 5.614], [5.553, 10.472, 9.119], [8.738, 3.546, 5.455], [4.352, 10.452, 10.198], [0.667, 8.96, 8.179], [2.895, 4.703, 12.841], [0.353, 9.681, 12.551], [1.472, 3.497, 10.954], [7.414, 9.929, 18.314], [2.092, 4.389, 22.439], [9.089, 4.382, 22.445], [0.34, 0.247, 22.148], [0.346, 6.972, 23.541], [7.289, 6.172, 20.039], [5.576, 9.828, 20.318], [7.343, 5.498, 22.161], [7.556, 0.084, 14.644], [7.343, 0.249, 22.154], [5.595, 5.828, 23.972], [0.325, 2.969, 21.957], [3.842, 1.719, 23.54], [0.35, 7.335, 18.257], [2.09, 0.579, 23.958], [2.418, 1.851, 19.679], [5.589, 3.017, 23.925], [8.87, 7.483, 19.848], [2.1, 8.272, 23.904], [3.859, 8.221, 21.952], [0.336, 1.72, 23.54], [9.392, 0.084, 15.193], [3.85, 6.974, 23.54], [4.239, 0.118, 17.798], [9.096, 8.269, 23.918], [7.324, 5.02, 18.371], [2.096, 5.832, 23.964], [2.084, 3.019, 23.907], [5.596, 9.634, 22.436], [0.579, 6.597, 20.093], [9.092, 0.574, 23.965], [3.845, 0.249, 22.146], [5.6, 8.27, 23.915], [9.223, 8.818, 18.389], [4.168, 1.593, 16.165], [5.595, 4.383, 22.448], [7.65, 8.449, 14.143], [3.859, 0.385, 19.742], [5.436, 3.033, 17.074], [7.186, 0.566, 19.924], [5.587, 0.574, 23.963], [5.942, 7.085, 15.861], [2.525, 7.046, 19.997], [7.339, 1.72, 23.547], [8.438, 3.211, 16.766], [9.091, 9.633, 22.438], [0.073, 2.43, 18.962], [9.098, 5.827, 23.969], [3.85, 2.97, 21.959], [10.028, 6.087, 15.375], [3.847, 5.496, 22.156], [7.901, 6.842, 15.286], [5.716, 10.109, 15.525], [1.362, 4.782, 19.908], [2.626, 2.406, 16.984], [9.083, 3.017, 23.923], [7.338, 2.967, 21.962], [2.094, 9.638, 22.432], [2.111, 9.916, 20.324], [0.342, 5.495, 22.155], [5.97, 3.436, 18.934], [7.755, 2.406, 19.205], [0.547, 0.652, 19.83], [9.125, 10.3, 20.304], [5.382, 1.775, 19.847], [0.215, 10.127, 18.22], [1.907, 3.409, 18.522], [5.773, 4.746, 20.415], [0.34, 8.22, 21.955], [7.348, 6.974, 23.547], [9.129, 3.76, 18.518], [7.349, 8.218, 21.957], [9.262, 3.527, 14.457], [7.053, 2.048, 14.786], [3.618, 7.42, 17.455], [8.291, 7.886, 16.883], [5.681, 8.745, 17.393], [0.377, 4.341, 17.223], [1.585, 7.089, 16.421], [3.131, 0.601, 14.778], [5.574, 7.125, 19.21], [1.98, 8.652, 15.095], [10.441, 4.366, 15.453], [0.934, 10.424, 14.441], [4.977, 5.104, 16.207], [9.071, 4.914, 20.27], [3.985, 9.188, 14.218], [7.473, 8.314, 12.016], [7.074, 4.822, 15.179], [5.333, 8.622, 12.188], [4.072, 3.415, 14.865], [3.848, 4.823, 18.406], [3.864, 6.557, 18.998]]}, "structure_after_r2SCAN": {"cell_angstrom": [10.5, 10.5, 29.0], "elements": "O O O O O O Si Si Si O O O Si O Si Si Si Si O O O O O Si O O O Si O O Si O O O Si O O O Si O O Si O O O O O Si Si O Si O O O O O Si O O Si O Si O Si Si Si O O Si O O O O Hf Hf O Hf Hf O O Hf O O O Hf O O O O O O O Hf O Hf O O O O O Hf Hf O O O Hf Hf Hf O Hf O Hf O O O Hf O Hf O O O O O Hf O O O O O Hf O O Hf O Hf O O O Hf O O Hf Hf O O O O O Y O Y O O O Ge Y Y O Y Y O O O O Ge", "tags": "110011000000110100011000011101011011011011000001000010111000010101010111122221121222212121222121212221222112111121121212212111122212111111112212111111111111111111111", "positions_angstrom": [[8.749, 6.55, 12.572], [3.831, 7.947, 10.223], [2.245, 6.961, 5.815], [9.739, 0.756, 5.028], [0.672, 1.158, 10.906], [6.864, 10.12, 10.051], [4.377, 3.445, 6.596], [8.325, 4.834, 6.377], [2.793, 5.748, 6.743], [3.972, 4.904, 5.964], [1.731, 2.239, 8.666], [9.006, 8.667, 5.356], [8.327, 3.458, 14.866], [1.611, 3.394, 14.799], [6.05, 4.673, 8.604], [7.839, 0.45, 11.039], [5.438, 9.182, 6.433], [8.047, 7.608, 6.153], [8.058, 1.578, 6.799], [3.043, 5.509, 10.448], [3.182, 9.529, 12.442], [2.16, 9.079, 7.566], [0.265, 2.458, 6.605], [9.608, 6.411, 8.388], [4.755, 3.789, 8.157], [7.18, 4.002, 9.547], [3.236, 5.452, 15.233], [0.238, 10.101, 11.008], [3.973, 8.956, 5.757], [9.019, 4.222, 11.439], [6.451, 1.424, 6.677], [7.861, 1.988, 10.847], [0.723, 5.816, 11.826], [10.213, 9.863, 7.235], [9.631, 5.708, 11.535], [9.771, 2.874, 9.382], [1.187, 9.284, 5.158], [5.481, 5.973, 9.397], [2.023, 4.881, 11.518], [9.506, 5.06, 7.489], [9.352, 6.295, 9.986], [3.017, 4.08, 14.367], [5.422, 9.258, 8.076], [1.712, 4.614, 7.215], [3.032, 2.526, 6.483], [6.487, 8.022, 6.026], [5.645, 2.652, 5.965], [3.922, 6.504, 9.553], [9.346, 2.083, 5.939], [3.34, 6.514, 8.056], [2.411, 8.58, 6.03], [6.914, 4.845, 7.224], [7.53, 0.056, 12.554], [8.411, 7.38, 7.762], [0.833, 9.362, 9.712], [9.128, 10.035, 10.672], [0.757, 2.443, 9.948], [0.404, 7.352, 8.159], [8.251, 6.157, 5.44], [1.647, 2.975, 7.237], [6.047, 0.08, 5.873], [4.181, 9.145, 11.268], [5.942, 1.275, 8.21], [8.461, 3.333, 10.244], [10.173, 9.781, 5.614], [5.574, 10.466, 9.124], [8.738, 3.546, 5.455], [4.407, 10.444, 10.24], [0.667, 8.96, 8.179], [2.899, 4.52, 12.804], [0.408, 9.489, 12.435], [1.395, 3.571, 10.858], [7.881, 9.927, 18.123], [2.573, 4.284, 22.234], [9.57, 4.277, 22.24], [0.821, 0.142, 21.943], [0.826, 6.867, 23.336], [7.759, 6.097, 19.852], [6.062, 9.8, 20.122], [7.824, 5.393, 21.956], [8.009, 0.096, 14.557], [7.824, 0.144, 21.95], [6.075, 5.723, 23.767], [0.805, 2.864, 21.752], [4.322, 1.614, 23.335], [0.758, 7.248, 18.139], [2.571, 0.474, 23.753], [2.804, 1.733, 19.561], [6.07, 2.912, 23.72], [9.295, 7.419, 19.69], [2.581, 8.167, 23.699], [4.34, 8.116, 21.747], [0.817, 1.615, 23.335], [9.872, 0.063, 15.01], [4.331, 6.869, 23.335], [4.685, -0.011, 17.66], [9.577, 8.164, 23.713], [7.8, 4.939, 18.16], [2.577, 5.727, 23.759], [2.564, 2.914, 23.702], [6.076, 9.529, 22.231], [1.098, 6.476, 19.94], [9.573, 0.469, 23.76], [4.326, 0.144, 21.941], [6.081, 8.165, 23.71], [9.645, 8.743, 18.24], [4.651, 1.501, 16.039], [6.076, 4.278, 22.243], [8.029, 8.524, 14.033], [4.308, 0.331, 19.583], [5.977, 2.995, 16.766], [7.64, 0.553, 19.728], [6.068, 0.469, 23.758], [6.287, 7.093, 15.544], [3.012, 6.984, 19.718], [7.82, 1.615, 23.342], [9.227, 3.41, 16.302], [9.572, 9.528, 22.233], [0.476, 2.341, 18.786], [9.579, 5.722, 23.764], [4.33, 2.865, 21.754], [10.38, 6.046, 15.342], [4.328, 5.391, 21.95], [8.284, 6.831, 15.069], [6.16, 10.17, 15.444], [2.042, 4.661, 19.914], [3.242, 2.391, 17.002], [9.564, 2.912, 23.718], [7.818, 2.862, 21.757], [2.574, 9.533, 22.227], [2.579, 9.798, 20.125], [0.822, 5.39, 21.95], [6.335, 3.419, 18.668], [8.173, 2.346, 18.833], [1.01, 0.536, 19.646], [9.573, 10.212, 20.108], [5.828, 1.745, 19.596], [0.657, 10.023, 18.035], [2.286, 3.321, 18.42], [6.278, 4.67, 20.223], [0.82, 8.114, 21.75], [7.828, 6.869, 23.342], [9.55, 3.711, 18.336], [7.83, 8.113, 21.752], [9.657, 3.787, 13.995], [7.594, 2.076, 14.561], [4.127, 7.269, 17.208], [8.591, 7.832, 16.748], [6.198, 8.685, 17.242], [0.881, 4.417, 17.227], [1.963, 6.936, 16.316], [3.533, 0.458, 14.766], [6.08, 7.089, 19.033], [2.387, 8.492, 14.985], [10.698, 4.282, 15.431], [1.402, 10.236, 14.204], [5.337, 5.051, 15.954], [9.619, 4.84, 20.041], [4.414, 9.05, 14.259], [7.642, 8.307, 11.967], [7.434, 4.829, 14.953], [5.488, 8.584, 12.13], [4.37, 3.252, 14.665], [4.495, 4.767, 18.209], [4.395, 6.488, 18.784]]}, "run_times": ["melt and quench of 2 cells with the learned potential PET-MAD, 64 runs (165 atoms): 2,286 to 6,324 s each on 4 vCPUs (AMD EPYC, Intel Xeon).", "r²SCAN relaxation, 128 runs (165 atoms): 93 to 1,275 s each on 16 vCPUs (AMD EPYC, Intel Xeon).", "HSE06 single point, 4 runs (165 atoms): 415 to 929 s each on 16 vCPUs (AMD EPYC, Intel Xeon)."]}